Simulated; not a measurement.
{"formula": "La3Sn", "space_group": "I4/mmm", "property": "Bader charges", "method": {"name": "r²SCAN, with Bader's analysis of the density", "program": "our DFT code", "known_error": "In our tests on over 100 crystals, our DFT code's and VASP's mean charges of an element differed by 0.01 e in the median, and by about 0.3 e at most, in perchlorates, where our DFT code's match a calculation with all the electrons."}, "notes": ["Sites are numbered by element in the order of the structure's list, and are given only where an element's atoms differ by 0.05 e or more.", "A Bader charge is not an oxidation state: in a salt it's usually smaller, and in an alloy it also counts how the atoms share the space.", "Our own script averages the atoms' charges, and gives any maximum of the density on a bond between two like atoms of a non-metal or metalloid to those atoms.", "Electrons between the atoms, as in an electride, count as an atom's unless the density has a maximum there.", "The values leave out spin–orbit coupling."], "caution": "The crystal's structure or ground state is in some doubt; see the notes after the results.", "values": {"mean_charges_e": {"La": 0.58, "Sn": -1.75}, "charges_of_unlike_sites_e": {"La1": 0.48, "La2": 0.63}, "mean_basin_volumes_Å3": {"La": 29.3, "Sn": 40.8}}, "structure": {"cell": {"a": 4.96, "c": 10.464}, "sites": [["La", "2a", 0, 0, 0], ["La", "4d", 0, 0.5, 0.25], ["Sn", "2b", 0, 0, 0.5]], "relaxed_in": "r²SCAN", "starting_structure": "a calculated one from the Alexandria database"}, "ground_state": {"method": "r²SCAN", "program": "our DFT code", "energy_above_hull_meV_per_atom": 39, "magnetic_order": "antiferromagnetic"}, "notes_on_the_results": {"notes": ["The remaining notes are on the crystal's structure and ground state.", "The crystal lies 39 meV per atom above another structure of this formula, one from the Materials Project in space group Pm-3m.", "DFT often gives a metal weak moments that the real one lacks, so this one's may not be real."]}, "run_times": {"this_property": ["Our DFT code, r²SCAN single point with Bader charges (8 atoms, 800 k-points, spin-polarised): 66 s on 16 vCPUs (Intel Xeon)."]}}